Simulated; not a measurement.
{"formula": "SrCa3Mg", "space_group": "Pm-3m", "property": "plasma frequency and Fermi velocity", "method": {"name": "r²SCAN", "program": "The DFT code and BoltzTraP2 26.3.1", "known_error": "In our tests on 28 metals, its plasma frequencies missed the measured ones by 13% in the median and were mostly too high, most of all in the magnets Fe and FeSn, at 1.7 and 2.6 times the measured."}, "notes": ["BoltzTraP2 interpolated the bands from 650 irreducible k-points. The sums over the Fermi surface are at 300 K, without spin–orbit coupling. The plasma frequency is Drude's, unscreened. All electrons are taken to have one mean free path λ, which isn't calculated. Correlations that make electrons heavier are left out.", "These are the figures of the magnetic order that is given, and can change much with that order."], "caution": "The crystal's structure or ground state is in some doubt; see the notes after the results.", "values": {"plasma_frequency_eV": 2.52, "rms_fermi_velocity_1e5_m_per_s": 3.19, "resistivity_times_mean_free_path_1e-16_ohm_m2": 27.1}, "structure": {"cell": {"a": 8.51}, "sites": [["Sr", "3c", 0, 0.5, 0.5], ["Ca", "1b", 0.5, 0.5, 0.5], ["Ca", "8g", 0.2218, 0.2218, 0.2218], ["Mg", "3d", 0.5, 0, 0]], "relaxed_in": "r²SCAN", "starting_structure": "a calculated one from the Alexandria database"}, "ground_state": {"method": "r²SCAN", "program": "dft", "energy_above_hull_meV_per_atom": 80, "magnetic_order": "ferromagnetic"}, "notes_on_the_results": {"notes": ["The mean plasma frequency is 1.57 eV for the majority spin and 1.97 eV for the minority spin, which add in squares. In these sums the two spins have 0.40 and 0.57 states per eV and atom, with root-mean-square velocities of 3.09 and 3.26 × 10⁵ m/s. With one relaxation time, the current's spin polarisation is 23%, in favour of the minority spin.", "The remaining notes are on the crystal's structure and ground state.", "DFT often gives a metal weak moments that the real one lacks, so this one's may not be real."]}, "run_times": {"this_property": ["r²SCAN single point with band energies, 11 runs (15 atoms, 128 k-points, spin-polarised): from 22 s (bands at 14 k-points) to 96 s (bands at 320 k-points) on 16 vCPUs, summing to 11 min.", "BoltzTraP2, band interpolation and Boltzmann transport, 6 runs (15 atoms, 28 bands): from 5 s (14 irreducible k-points) to 24 s (650 irreducible k-points) on 4 vCPUs (AMD EPYC), summing to 53 s.", "Together these used 2.9 vCPU-hours."]}}